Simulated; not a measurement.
{"formula": "Zn7P10", "space_group": "Fdd2", "property": "large polarons", "method": {"name": "r²SCAN, by Fröhlich's model and Feynman's solution of it, from the band masses, the Born charges and the vibrations at Γ", "program": "dft", "known_error": "In our tests on six simple semiconductors and halides, the electrons' coupling lay within 20% of the value that follows from measurements in five (listed by Devreese, arXiv:cond-mat/0004497) and was half of it in CuCl (whose measured phonon we took from memory), and holes, edges of d or f bands and compounds of Pb, Bi or Po weren't tested."}, "notes": ["Masses are in electron masses, at the polar phonons' energy from each band edge, and α is the Fröhlich coupling. The model leaves out short-range forces, which can trap a carrier whatever its α.", "Here k is in the reciprocal vectors of the cell that is given.", "The remaining notes are on the crystal's structure and ground state.", "The gap in r²SCAN is typically 20 to 30% too narrow, by our tests."], "structure": {"cell": {"a": 21.507, "b": 26.074, "c": 4.36}, "sites": [["Zn", "8a", 0, 0, 0], ["Zn", "16b", 0.0002, 0.2019, 0.4709], ["Zn", "16b", 0.1117, 0.2896, 0.6666], ["Zn", "16b", 0.1204, 0.4226, 0.2698], ["P", "16b", 0.036, 0.1376, 0.821], ["P", "16b", 0.0416, 0.0611, 0.6375], ["P", "16b", 0.0439, 0.4402, 0.8615], ["P", "16b", 0.0497, 0.3696, 0.5967], ["P", "16b", 0.0798, 0.2482, 0.2149]], "relaxed_in": "r²SCAN", "starting_structure": "a calculated one from the Materials Cloud three-dimensional crystals database, as copied in the data set Massive Atomic Diversity"}, "values": {"electron_frohlich_coupling": 0.554, "electron_polaron_binding_meV": 11, "electron_polaron_mass_m_e": 0.48, "hole_frohlich_coupling": 0.756, "hole_polaron_binding_meV": 15, "hole_polaron_mass_m_e": 0.94, "mean_longitudinal_polar_phonon_meV": 20}, "ground_state": {"method": "r²SCAN", "program": "dft", "energy_above_hull_meV_per_atom": 71, "magnetic_order": "none"}, "notes_on_the_results": {"notes": ["ε∞ is 12.03 and ε₀ is 18.7, and 1/ε∞ − 1/ε₀, as a mean over directions, is 0.0296. The longitudinal polar modes that screen most lie between 7 and 43 meV. One mean stands for them only roughly.", "Electrons, at a point near k = (1, 1, 0.08): the conductivity mass is 0.43, and α uses ⟨√m⟩² = 0.44. Summed over the polar modes, α is 0.55, and with a mean phonon of 20 meV the length √(ħ/2mω) is 21.0 Å. The polaron is bound by 10.9 meV, and its mass is 0.48. Another valley at Γ, 0.07 eV further from the gap, is left out.", "Holes, at a point near k = (0, 0, 0.41): the conductivity mass is 0.82, and α uses ⟨√m⟩² = 0.84. Summed over the polar modes, α is 0.76, and with a mean phonon of 20 meV the length √(ħ/2mω) is 15.2 Å. The polaron is bound by 15.0 meV, and its mass is 0.94. Another valley at Γ, 0.11 eV further from the gap, is left out."]}, "run_times": {"this_property": ["r²SCAN DFPT Γ-point phonons, permittivity and Born charges with their ground state (34 atoms, 36 k-points, 243-point k-mesh for the density and further k-points of its own for the field's response): 6.6 min on 16 vCPUs (AMD EPYC).", "r²SCAN single point with band energies, 2 runs (34 atoms, 24 k-points): 77 s (bands at 106 k-points) and 1.7 min (bands at 105 k-points) on 16 vCPUs (Intel Xeon).", "r²SCAN single point with band energies, 3 runs (34 atoms, 24 k-points): from 21 s (bands at 4 k-points) to 36 s (bands at 1 k-point) on 4 vCPUs (Intel Xeon), summing to 79 s.", "Together these used 2.6 vCPU-hours."]}}